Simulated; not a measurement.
{"fragment": "N(CH3)3", "formula": "C3H9N", "face": "θ-CuAl₂(101)", "about": "Part of a network of reactions for the thermal atomic layer deposition of CuAl2 on itself. The slab was cut from the crystal at rev-vdW-DF2's lattice (a = 6.044, c = 4.870 Å), and is 6.3 Å thick, with its lowest 42% of atoms held and Al and Cu outermost. In rev-vdW-DF2 its surface energy is 20% above that of the lowest face that was tried, (001), at chemical potentials midway between those of the film's equilibria with its two neighbouring solids. In rev-vdW-DF2's tests of this slab with Cl, CO and an adatom, a finer k-mesh than the energies' moved an energy of adsorption by up to 0.03 eV (2.5%), a wider cell (where the site was the same) by 0.01 eV (1.1%), and more held layers by 0.11 eV (10.4%), where the percentages are of those energies' mean size. By rev-vdW-DF2's static energies this ending would take up more Al even at the film's Al-poor limit, so a lone fragment here binds to a face that would probably be partly covered. The film is taken to be this form of the crystal, though it may grow in another, or be amorphous.", "method": "Plane-wave PAW DFT. rev-vdW-DF2 made the structures and vibrations, from starts that learned potentials proposed, and r²SCAN+rVV10, optB88-vdW and RPBE are single points on those structures. optB88-vdW is close kin to rev-vdW-DF2, so their agreement shows little, and RPBE has no dispersion, so it binds large fragments too weakly. A star marks what is adsorbed. Each fragment is alone in its cell on a clean face, where a film that grows is crowded and rough. Energies are electronic, with no zero-point energy unless they say so. The slab is Al48Cu24, with its lowest 30 atoms held, in a cell of 1.41 nm² by 22.5 Å, with a dipole correction. Its k-mesh is 2×2 shifted for structures and 3×3 shifted for energies, which are extrapolated from a Gaussian smearing of 0.2 eV. Each energy had a search for lower electronic states. rev-vdW-DF2's also tested for a magnet, and the other methods have spin only where it found one. Free molecules and solids were relaxed in rev-vdW-DF2 too, in cells and meshes of their own, and each method has one cutoff for them and the slab. Atoms count as bonded within 1.22 times the sum of their covalent radii plus 0.1 Å, and hollows of different stacking aren't told apart. Wavenumbers are with the slab held still, so by the reduced mass the stretch of a bond to one of its atoms is too low, by up to about half where that atom is much the lighter.", "search": "The learned potential PET-MAD relaxed 112 starts, which were made by docking it at random sites. It then tried 64 changes to the lowest. Another learned potential relaxed 144 more starts. DFT relaxed 4 of the proposed structures.", "known_errors": ["Against 9 binding energies of H, O and small molecules on Ru, Rh and Ir, derived from measurements, the mean absolute error was 0.33 eV (29% of the mean size) in rev-vdW-DF2, 0.49 (43%) in r²SCAN+rVV10, 0.33 (29%) in optB88-vdW and 0.29 (25%) in RPBE. In rev-vdW-DF2, all of them were too strong. RPBE's error is mostly that of NH₃ and two alkanes, which it binds too weakly or not at all. In rev-vdW-DF2, 7 differences between them of over 0.2 eV (0.61 on average) were 25% off, and 100% had the right sign. So rev-vdW-DF2 missed our pass mark (0.2 eV and 25%, with differences under 50% off and 85% right in sign). Trends between faces are barely tested. No measured case had a halogen, a precursor or a large ligand, or was on Mo or a compound.", "A random 75 early fragments were searched again, about three times as hard and from another seed. In rev-vdW-DF2 that found a state over 0.1 eV lower (3% of a mean formation energy) in 6 of them, by at most 0.8 eV. The larger ones among them had had about 50 to 65 starts on PET-MAD, where later ones have 112."], "adsorption_energy_eV": {"reaction": "N(CH3)3(g) → N(CH3)3*", "rev-vdW-DF2": -1.04, "r²SCAN+rVV10": -1.25, "optB88-vdW": -1.1, "RPBE": -0.23, "range": "1.02 eV, 113% of their mean size (0.21 eV without RPBE)", "signs": "agree"}, "formation_energy_eV": {"reaction": "3 CH4(g) + NH3(g) → N(CH3)3* + 3 H2(g)", "rev-vdW-DF2": 1.58, "r²SCAN+rVV10": 1.71, "optB88-vdW": 1.51, "RPBE": 2.94, "range": "1.43 eV, 74% of their mean size (0.20 eV without RPBE)", "signs": "agree"}, "desorption": {"about": "Whole, by detailed balance with an ideal gas, assuming that every collision sticks with no barrier, on 15 sites a nm². It may react sooner. The adsorbate's atoms vibrate harmonically on a rigid slab, with imaginary modes and those under 50 cm⁻¹ raised to that, which understates the entropy of what is loosely bound.", "°C": [200, 300, 400], "rev-vdW-DF2_zero_point_change_on_adsorbing_eV": 0.06, "free_energy_of_adsorption_at_10_Pa_eV": {"rev-vdW-DF2": [0.23, 0.47, 0.71], "r²SCAN+rVV10": [0.02, 0.27, 0.51], "optB88-vdW": [0.17, 0.42, 0.66]}, "log10_rate_constant_per_s": {"rev-vdW-DF2": [6.4, 8.1, 9.3], "r²SCAN+rVV10": [4.3, 6.3, 7.8], "optB88-vdW": [5.9, 7.6, 8.9], "range": [2.1, 1.8, 1.5]}, "unbound_at_this_structure_or_too_weakly_bound_for_a_rate_in": ["RPBE"]}, "in_rev-vdW-DF2": {"bonded": "N to 1 Al", "bonds_to_the_slab_Å": {"N5–Al(s)": [2.15]}, "own_bonds_Å": {"C1–N5": 1.48, "N5–C6": 1.48, "N5–C10": 1.48}, "bader_charge_e": -0.09, "bader_charges_e": {"C1": 0.27, "N5": -1.13, "C6": 0.27, "C10": 0.28}, "work_function_eV": {"clean": 4.6, "with_it": 3.68}, "largest_move_of_a_slab_atom_Å": 0.1, "wavenumbers_cm-1": "36 58 75 151 182 209 245 292 300 411 412 465 788 979 980 1031 1074 1076 1203 1225 1226 1384 1385 1420 1421 1425 1426 1446 1449 1454 2913 2916 2920 2988 2992 3005 3014 3015 3035", "structure_Å": "C1 0.00 0.00 2.54; H2 0.11 -0.02 3.64; H3 0.39 0.96 2.16; H4 0.58 -0.82 2.10; N5 -1.43 -0.15 2.17; C6 -1.93 -1.47 2.62; H7 -1.35 -2.27 2.13; H8 -2.99 -1.58 2.33; H9 -1.84 -1.56 3.72; C10 -2.22 0.92 2.82; H11 -1.85 1.90 2.49; H12 -2.12 0.84 3.92; H13 -3.27 0.84 2.53; Al(s) -1.65 -0.03 0.03"}, "run_times": ["a search for a fragment's poses with the learned potential PET-MAD (85 atoms): 391 s on 16 vCPUs (AMD EPYC).", "relaxations with a learned potential, and not DFT (85 atoms): 20 s on one shared H100.", "rev-vdW-DF2 relaxation of a slab, 5 runs (72 to 85 atoms): 53 to 340 s each on 16 vCPUs (AMD EPYC, Intel Xeon).", "rev-vdW-DF2 single point on a slab, with a search for lower electronic states, 3 runs (72 to 85 atoms): 18 to 276 s each on 16 vCPUs (AMD EPYC, Intel Xeon).", "r²SCAN+rVV10 single point on a slab, with a search for lower electronic states, 2 runs (72 to 85 atoms): 152 to 329 s each on 16 vCPUs (Intel Xeon).", "optB88-vdW single point on a slab, with a search for lower electronic states, 2 runs (72 to 85 atoms): 28 to 44 s each on 16 vCPUs (AMD EPYC).", "RPBE single point on a slab, with a search for lower electronic states, 2 runs (72 to 85 atoms): 21 to 47 s each on 16 vCPUs (AMD EPYC, Intel Xeon).", "rev-vdW-DF2 force constants of an adsorbate by finite differences in the DFT code, 3 runs (85 atoms): 392 to 913 s each on 16 vCPUs (AMD EPYC, Intel Xeon)."]}